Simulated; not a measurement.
{"formula": "Fe3Ga2", "space_group": "R-3m", "property": "magnetocrystalline anisotropy and orbital moments", "method": {"name": "r²SCAN with spin–orbit coupling, in the projected form, by second variation, summed by tetrahedra, without the spins' canting", "program": "dft", "known_error": "On 20 ferromagnetic metals in our tests, given their measured structures and orders, it had the measured easy direction for 16 and the anisotropy constant within a factor of two for 10, but another order can reverse its sign. r²SCAN has no unique form for spins that can tilt. On 60 random magnets with small cells, in the DFT code but with smearing, older PAW data and coarser k-meshes, the spin–orbit part in its multicollinear form, which we trust less, differed from the projected form's by a median of 21%, and had the other sign for 6."}, "notes": ["The anisotropy field is 2K/M, the magnetic hardness is √(K/μ₀M²), and the bound on the energy product is for a coercivity as large as that field.", "The anisotropy is for 0 K, and includes the dipolar energy. We haven't tested the orbital moments against measurements.", "An element's sites are numbered as they come in the structure.", "The remaining notes are on the crystal's structure and ground state.", "r²SCAN puts the magnetic metals Cr, Fe and Co too low in energy beside many of their compounds, so one that has been made can seem unstable, most of all where that element is among its competing phases.", "r²SCAN can give a metal moments that are too large, or that the real one lacks, and can choose the wrong order."], "structure": {"cell": {"a": 5.002, "c": 18.969}, "sites": [["Fe", "18h", 0.1651, 0.8349, 0.4435], ["Ga", "6c", 0, 0, 0.1039], ["Ga", "6c", 0, 0, 0.3317]], "relaxed_in": "r²SCAN", "starting_structure": "a calculated one, made by putting other elements into a structure from the Materials Project or the Crystallography Open Database and relaxing it with the learned potential PET-OMat"}, "values": {"anisotropy_constant_MJ_per_m3": 0.14, "anisotropy_energy_meV_per_magnetic_atom": 0.021, "easy_axis": "c", "direction_is_clear_of_the_k_point_error": true, "anisotropy_field_T": 0.33, "magnetic_hardness_parameter": 0.38, "bound_on_the_energy_product_kJ_per_m3": 204, "spin_magnetisation_T": 1.11, "orbital_moments_μB": {"spins along c": {"Fe": 0.053, "Ga1": -0.001, "Ga2": 0.0}, "spins along a": {"Fe": 0.055, "Ga1": -0.003, "Ga2": -0.002}}}, "ground_state": {"method": "r²SCAN", "program": "dft", "energy_above_hull_meV_per_atom": 64, "magnetic_order": "ferromagnetic"}, "notes_on_the_results": {"notes": ["Spin–orbit coupling is added to the collinear state by second variation. In r²SCAN the spin moments within atomic spheres are Fe 2.42, Ga1 −0.15, Ga2 −0.12 μB.", "The easy axis is c. Spins at right angles to it, along a, cost 0.0206 meV per magnetic atom more, so K = 0.144 MJ/m³, to within about 0.018 from the k-points and how they are summed.", "In meV per magnetic atom, the energy along a less that along c is made of +0.056 from spin–orbit coupling in second variation with smearing, +0.000 from removing the smearing and −0.036 from the dipolar fields between the atoms (without a sample's shape). Half the change in each element's spin–orbit energy is Fe +0.082, Ga −0.028. That splits what two elements cause together equally between them, and would add up to the first part if second order were exact.", "Orbital moments are means over a site's atoms, projected on orthogonalised (Löwdin) atomic orbitals, in second variation, and positive where parallel to the atom's spin.", "The dipolar part is summed over the spin density of the run without spin–orbit coupling. It leaves out each atom's field on itself, taking an atom to be all the points that lie nearest to it. With touching spheres as the atoms, it would be −0.035 meV per magnetic atom, in place of −0.036.", "In its projected form, r²SCAN sees the spin density only along the direction that is being tested, so a tilt of the spins away from that direction has no exchange field. Symmetry lets the spins cant when they lie along some of these directions. The projected form leaves out the energy of that canting, which can exceed the whole anisotropy, and reverse its sign.", "The finest k-mesh has 2,560 points. The directions' energies are summed on it by tetrahedra, which have no smearing but converge more slowly with the k-mesh. The density, the spin and orbital moments and the elements' shares have a Gaussian smearing of 0.1 eV. The PAW data and the cutoff, of 561 eV, are the defaults of the DFT code.", "The remaining notes are on the crystal's structure and ground state.", "Another structure of this formula, one from Alexandria in space group R-3m too but with its atoms arranged differently, lies 15 meV per atom below the crystal."]}, "run_times": {"this_property": ["r²SCAN single point (10 atoms, 320 k-points, spin-polarised): 25 s on 4 vCPUs (Intel Xeon).", "NumPy and SciPy, dipolar sum over the spin density: 7 s on 4 vCPUs (Intel Xeon).", "r²SCAN single point with force-theorem magnetic anisotropy, continued from the converged state (10 atoms, 320 k-points, 2,560-point k-mesh for the non-self-consistent bands, spin-polarised): 4.5 min on 4 vCPUs (Intel Xeon).", "Together these used 20 vCPU-minutes."]}}